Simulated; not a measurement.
{"formula": "CaNi2", "space_group": "Fd-3m", "property": "optical response and colour of a metal", "method": {"name": "r²SCAN", "program": "dft", "known_error": "In our tests on 21 metals, its reflectance near 633 nm missed the measured one by 4 percentage points in the median, but by 19 to 28 in copper, TiN and AuAl₂, and in an earlier test by 38 in VN."}, "notes": ["The spectrum is that of independent particles, without local fields or spin–orbit coupling. The free electrons' damping isn't calculated, but taken as 0.1 eV. The transitions between bands are smeared by 0.1 eV, and their lifetimes, which would smooth peaks and dips, are left out.", "A reflectance is a flat surface's at normal incidence, and the colour is that of its mirror reflection in daylight. They and ε are means over polarisations. The film is free-standing and has that mean ε, and the sunlight is AM1.5G. The sphere is far smaller than the wavelength, and a value for a range is a mean over photon energy.", "These are the figures of the magnetic order that is given, and can change much with that order. The plasma energy and colour can be far off if the moments are false.", "The lowest plasmon is taken as the first energy at which ε₁ rises through zero with an ε₂ under 2, or under 5 if that zero is sharp. The strongest peak of energy loss can lie far higher. Over 8 eV ε₁ often grazes zero, so the plasmon can be many eV wide, and another zero could have counted. Its energy hasn't been tested against measurement."], "caution": "The crystal's structure or ground state is in some doubt; see the notes after the results.", "values": {"unscreened_plasma_energy_of_free_electrons_eV": 3.3, "lowest_plasmon_eV": 9.26, "interband_onset_eV": null, "reflectance_percent": {"450 nm": 43, "550 nm": 57, "633 nm": 60, "650 nm": 61}, "permittivity_at_633_nm": {"ε1": -7.1, "ε2": 17}, "interband_ε2": {"0.5 eV": 59, "0.75 eV": 55, "1 eV": 47, "1.25 eV": 30, "1.5 eV": 25, "2 eV": 16, "3 eV": 10, "5 eV": 6.4}, "plasmonic_quality_−ε1/ε2_at_633_nm": 0.43, "colour_CIELAB": {"L*": 80, "a*": -2, "b*": 12, "C*": 12}, "sunlight_absorbed_by_an_opaque_piece_percent": 39, "daylight_through_a_10_nm_film_percent": 32, "absorption_of_a_small_sphere_in_water_um2_per_um3": {"400 to 700 nm": 22, "700 to 1350 nm": 5.0}, "mean_interband_ε2_from_800_to_2500_nm": 43}, "structure": {"origin_choice": 2, "cell": {"a": 7.12}, "sites": [["Ca", "8a", 0.125, 0.125, 0.125], ["Ni", "16d", 0.5, 0.5, 0.5]], "relaxed_in": "r²SCAN", "starting_structure": "a calculated one from the Materials Project"}, "ground_state": {"method": "r²SCAN", "program": "dft", "energy_above_hull_meV_per_atom": 0, "magnetic_order": "ferromagnetic", "kind_of_order_is_decided_in_this_method": false}, "notes_on_the_results": {"notes": ["The mean ε₁ first rises through zero at 0.72 eV, but with an ε₂ of 57 that is too damped to count as a plasmon. The lowest zero that is sharp, or has little loss, is the plasmon at 9.26 eV.", "The mean ε₂ of the transitions between bands is already over 1 at 0.3 eV, the lowest energy that is looked at, so no onset is given. A clear window, in which it stays under 1 just above the plasmon, is looked for only where the plasmon lies under 5 eV.", "The absorption of a small sphere of it in water has no strong, clear peak between 0.5 and 5 eV, but rises to 83 μm² per μm³ by 5 eV. The sphere's plasmon needs ε₁ near −3.5 and a small ε₂.", "The remaining notes are on the crystal's structure and ground state.", "The magnetic order is undecided, since the lowest states are too close to rank with confidence. DFT often gives a metal weak moments that the real one lacks, so this one's may not be real."]}, "run_times": {"this_property": ["r²SCAN single point with independent-particle optics (6 atoms, 1,024 k-points, 59 empty bands, spin-polarised): 2.0 min on 4 vCPUs (AMD EPYC)."]}}